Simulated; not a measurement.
{"material": "A free film of monoclinic (P2₁/c) ZrO2 with (001) faces, 6 layers of cations thick, in a 2×1 cell, at its crystal's own lattice, bare, doped with 1 × (2 Lu for Zr and 1 O vacancy) in the cell", "series": ["A free film of ZrO2, 6 layers of cations thick, with 4 in each, at its crystal's own lattice, doped with 1 × (2 Lu for Zr and 1 O vacancy) in the cell. What changes is the phase and its face.", "A free film of monoclinic (P2₁/c) ZrO2 with (001) faces, 6 layers of cations thick, in a 2×1 cell, at its crystal's own lattice, bare, doped with 1 × (a dopant's neutral group) in the cell. What changes is the dopant.", "A free film of a compound in the phase monoclinic (P2₁/c) with (001) faces, 6 layers of cations thick, in a 2×1 cell, at its crystal's own lattice, bare, doped with 1 × (2 Lu for the host's cation and 1 O vacancy) in the cell. What changes is the compound."], "method": "Plane-wave PAW DFT in VASP 6.6.1, with static nuclei and a 600 eV cutoff, on a neutral periodic film of Zr22Lu2O47 with 14 Å of vacuum and a dipole correction. It was cut from the crystal's r²SCAN+rVV10 structure (indexed on a cell of 5.130, 5.234 and 5.291 Å at 90.0°, 99.1° and 90.0°), with a face of 10.259 × 5.234 Å at 90.0°. The 4f shell of Lu is held in the core. Energies are on a 1×2 k-mesh that is shifted off Γ. Levels are on a 1×2 one with Γ, which can miss a band's edge, and so are HSE06's energies, as differences from r²SCAN+rVV10's. One-shot HSE06 is HSE06's energy and levels on r²SCAN+rVV10's orbitals, without self-consistency. There is no vibrational energy, substrate or electrode. The cell has 24 cation sites, 4 in each layer, so the dopants aren't dilute. At each depth the learned potential PET-MAD, with an electrostatic term of ours, searched their sites and surroundings, from the undoped film's r²SCAN+rVV10 structure. The dopants stay in the named layers of cations, or for an anion beside them, and anything that only balances their charge may lie about a layer further. The middle is only 2 layers under a face's, so it isn't the bulk. It is both central layers, which dopants may share, so the sign of the vacuum's step there can depend on which the search took. r²SCAN+rVV10 relaxed the lowest few, with every atom free and steps from PET-MAD, and the other functionals' values are single points on the lowest that keeps the phase, or failing that the lowest. For the solution energy the undoped film takes up 2 cations of bixbyite Lu2O3 and gives off 2 cations of monoclinic ZrO2. By our own mark, a doped film keeps its phase if the bonds of the half of its cations that lie furthest from the dopants are, as vectors, within 0.16 Å of the undoped film's on average.", "known_errors": ["r²SCAN+rVV10's segregation energies, against 4 estimated from annealed surfaces (Y in ZrO2 and Al2O3, Ca in MgO and Mg in Al2O3): 143% off on average (our mark is 50%), and 3 are too large in size; 4 of 4 have the right sign. This missed our marks. Their trends across dopants, and the solution energies, are unchecked.", "The crystals' ionisation energies in HSE06, one-shot or self-consistent, against 9 from photoemission on oxides and GaN: 7% off on average (our mark is 10%), and 3 are too large in size; the changes between them are 71% off (mark 50%), and 24 of 27 go the right way. This missed our marks.", "A search with twice the effort, from another seed, found a lower form, by over 0.05 eV a cell, in 3 of 35 of the dopants' depths that keep their phase. The largest gain was 1.05 eV a cell, or 70% of their mean solution energy.", "In PBEsol, Quantum ESPRESSO's energies for each area differ from VASP's by 1.1% on average, in 82 of our bare films.", "On average over the 319 of our bare ZrO2 films that had both, one-shot HSE06 differs from self-consistent HSE06 by 0.2% in the energy for each area, +0.05 eV (+0.6%) in the ionisation energy and +0.12 eV (+2.4%) in the gap.", "A dopant's own empty level may be further off. One-shot gaps are wider than self-consistent ones by 10% in TiO2, 32% in CeO2, and within 5% of them in our other compounds that had both.", "A doped film often has several nearly tied forms, and which is lowest can change the vacuum's step by 1 eV, or as much as its whole size."], "doubts": ["Some of these results are doubtful; see the notes after them."], "thickness_at_the_crystal's_density_nm": 1.57, "segregation_energy_eV_per_Lu": {"about": "The film's energy with the dopants there, over that with them in its middle.", "in the top layer": {"r²SCAN+rVV10": -0.407, "r²SCAN": -0.384, "PBEsol": -0.369, "LDA": -0.462, "one-shot HSE06": -0.375, "methods_agree_on_the_sign": "yes"}, "in the second layer": {"r²SCAN+rVV10": -0.413, "r²SCAN": -0.442, "PBEsol": -0.383, "LDA": -0.372, "one-shot HSE06": -0.506, "methods_agree_on_the_sign": "yes"}}, "about_the_edges": "Against the vacuum beside each face. The film's own edges are its last filled and first empty levels, wherever in the film they lie.", "the_undoped_film's_own_edges_eV": {"r²SCAN+rVV10": {"top": {"ionisation_energy": 8.11, "electron_affinity": 3.84}, "bottom": {"ionisation_energy": 8.11, "electron_affinity": 3.84}, "gap": 4.27}, "one-shot HSE06": {"top": {"ionisation_energy": 8.86, "electron_affinity": 3.36}, "bottom": {"ionisation_energy": 8.87, "electron_affinity": 3.37}, "gap": 5.5}}, "about_the_sites": "Coordinations are Hoppe's effective ones, with their weighted bond lengths, and charges are Bader's. A vacancy's place is the undoped film's O site that is left over when the others are paired with the doped film's anions. Those often move so that two or more sites share the vacancy, and another of them, a few Å away, could then as well have been given.", "with_the_dopants": {"in the top layer": {"search": "PET-MAD relaxed 805 starts, of which 0 left the phase, and r²SCAN+rVV10 relaxed 3. Of PET-MAD's starts, 9 came from the forms that like dopants or hosts take. The others ended +0.00 and +0.01 eV from this one.", "r²SCAN+rVV10_change_in_the_bonds_far_from_them_A": 0.06, "that_change_in_each_layer_from_the_top_A": [0.63, 0.3, 0.14, 0.08, 0.05, 0.05], "solution_energy_eV_per_Lu": {"r²SCAN+rVV10": 0.114, "r²SCAN": 0.175, "PBEsol": 0.107, "LDA": -0.042, "one-shot HSE06": 0.197, "methods_agree_on_the_sign": "no"}, "change_from_the_undoped_film_in_the_top's_vacuum_over_the_bottom's_eV": {"r²SCAN": -0.89, "PBEsol": -0.83, "LDA": -0.82}, "the_film's_own_edges_eV": {"r²SCAN+rVV10": {"top": {"ionisation_energy": 6.87, "electron_affinity": 2.95}, "bottom": {"ionisation_energy": 7.75, "electron_affinity": 3.83}, "gap": 3.91}, "one-shot HSE06": {"top": {"ionisation_energy": 7.64, "electron_affinity": 2.48}, "bottom": {"ionisation_energy": 8.52, "electron_affinity": 3.36}, "gap": 5.16}}, "r²SCAN+rVV10_sites": [{"what": "Lu", "depth_under_the_top_layer_A": 0.05, "coordination": 4.4, "bond_A": 2.126, "bader_charge_e": 2.1}, {"what": "Lu", "depth_under_the_top_layer_A": 0.41, "distances_to_those_before_A": [4.12], "coordination": 4.7, "bond_A": 2.163, "bader_charge_e": 2.07}, {"what": "O vacancy", "depth_under_the_top_layer_A": -1.2, "distances_to_those_before_A": [2.41, 2.67]}]}, "in the second layer": {"search": "PET-MAD relaxed 929 starts, of which 25 left the phase, and r²SCAN+rVV10 relaxed 3. Of PET-MAD's starts, 29 came from the forms that like dopants or hosts take. The others ended +0.00 and +0.10 eV from this one.", "r²SCAN+rVV10_change_in_the_bonds_far_from_them_A": 0.02, "that_change_in_each_layer_from_the_top_A": [0.41, 0.28, 0.05, 0.02, 0.01, 0.01], "solution_energy_eV_per_Lu": {"r²SCAN+rVV10": 0.108, "r²SCAN": 0.116, "PBEsol": 0.092, "LDA": 0.048, "one-shot HSE06": 0.066, "methods_agree_on_the_sign": "yes"}, "change_from_the_undoped_film_in_the_top's_vacuum_over_the_bottom's_eV": {"PBEsol": -1.31, "LDA": -1.31}, "the_film's_own_edges_eV": {"r²SCAN+rVV10": {"top": {"ionisation_energy": 6.68, "electron_affinity": 2.6}, "bottom": {"ionisation_energy": 8.11, "electron_affinity": 4.02}, "gap": 4.08}, "one-shot HSE06": {"top": {"ionisation_energy": 7.43, "electron_affinity": 2.31}, "bottom": {"ionisation_energy": 8.86, "electron_affinity": 3.73}, "gap": 5.12}}, "r²SCAN+rVV10_sites": [{"what": "Lu", "depth_under_the_top_layer_A": 2.44, "coordination": 6.3, "bond_A": 2.211, "bader_charge_e": 2.12}, {"what": "Lu", "depth_under_the_top_layer_A": 2.26, "distances_to_those_before_A": [5.06], "coordination": 6.5, "bond_A": 2.237, "bader_charge_e": 2.12}, {"what": "O vacancy", "depth_under_the_top_layer_A": -1.07, "distances_to_those_before_A": [5.39, 4.17]}]}, "in the middle": {"search": "PET-MAD relaxed 878 starts, of which 303 left the phase, and r²SCAN+rVV10 relaxed 4. Of PET-MAD's starts, 31 came from the forms that like dopants or hosts take. The others ended -0.50 (out of the phase), +0.05 and +0.20 eV from this one.", "r²SCAN+rVV10_change_in_the_bonds_far_from_them_A": 0.14, "that_change_in_each_layer_from_the_top_A": [0.25, 0.49, 0.73, 0.18, 0.1, 0.07], "solution_energy_eV_per_Lu": {"r²SCAN+rVV10": 0.521, "r²SCAN": 0.558, "PBEsol": 0.475, "LDA": 0.421, "one-shot HSE06": 0.572, "methods_agree_on_the_sign": "yes"}, "change_from_the_undoped_film_in_the_top's_vacuum_over_the_bottom's_eV": {"r²SCAN+rVV10": -0.09, "r²SCAN": -0.09, "PBEsol": -0.08, "LDA": -0.08}, "the_film's_own_edges_eV": {"r²SCAN+rVV10": {"top": {"ionisation_energy": 8.06, "electron_affinity": 4.0}, "bottom": {"ionisation_energy": 8.15, "electron_affinity": 4.09}, "gap": 4.06}, "one-shot HSE06": {"top": {"ionisation_energy": 8.82, "electron_affinity": 3.55}, "bottom": {"ionisation_energy": 8.91, "electron_affinity": 3.64}, "gap": 5.27}}, "r²SCAN+rVV10_sites": [{"what": "Lu", "depth_under_the_top_layer_A": 5.24, "coordination": 5.5, "bond_A": 2.175, "bader_charge_e": 2.11}, {"what": "Lu", "depth_under_the_top_layer_A": 5.02, "distances_to_those_before_A": [4.89], "coordination": 7.3, "bond_A": 2.264, "bader_charge_e": 2.14}, {"what": "O vacancy", "depth_under_the_top_layer_A": 4.03, "distances_to_those_before_A": [2.15, 4.58]}]}}, "r²SCAN+rVV10_structure_with_the_dopants_in_the_second_layer": {"cell_A": [[10.259, 0.0, 0.0], [0.0, 5.234, 0.0], [0.0, 0.0, 29.4]], "fractional_positions": {"O": "0.7219 0.7219 0.7624; 0.9612 0.1757 0.7581; 0.5180 0.2266 0.7558; 0.2547 0.3583 0.7109; 0.4623 0.7174 0.7063; 0.9613 0.7077 0.7035; 0.7443 0.2525 0.6879; 0.2372 0.8725 0.6741; 0.7158 0.7611 0.6716; 0.4930 0.2540 0.6646; 0.0132 0.2587 0.6625; 0.4817 0.8011 0.6107; 0.9799 0.7899 0.6072; 0.2740 0.2583 0.5960; 0.7769 0.2406 0.5925; 0.2413 0.7504 0.5830; 0.7392 0.7466 0.5812; 0.5408 0.2170 0.5689; 0.0363 0.2185 0.5664; 0.5163 0.7099 0.5203; 0.0176 0.7099 0.5190; 0.3193 0.2518 0.5051; 0.8181 0.2515 0.5032; 0.2810 0.7594 0.4945; 0.7821 0.7587 0.4915; 0.5827 0.2961 0.4768; 0.0856 0.3010 0.4764; 0.5634 0.7880 0.4287; 0.0570 0.7965 0.4283; 0.3602 0.2505 0.4154; 0.8588 0.2586 0.4147; 0.3212 0.7435 0.4063; 0.8233 0.7559 0.4011; 0.1223 0.2098 0.3870; 0.6207 0.2294 0.3857; 0.1230 0.7413 0.3353; 0.6209 0.7924 0.3319; 0.8901 0.2660 0.3287; 0.3765 0.1876 0.3265; 0.3809 0.6974 0.3215; 0.8770 0.7719 0.3105; 0.1600 0.2908 0.2939; 0.6531 0.3434 0.2920; 0.1043 0.7885 0.2447; 0.3928 0.8456 0.2400; 0.6718 0.8372 0.2388; 0.9016 0.2928 0.2376", "Zr": "0.8272 0.9533 0.7256; 0.6141 0.4990 0.7222; 0.0649 0.4050 0.7207; 0.3917 0.0714 0.7127; 0.6340 0.0287 0.6257; 0.1286 0.0191 0.6221; 0.3921 0.9648 0.5511; 0.8887 0.9581 0.5481; 0.1686 0.4617 0.5377; 0.6677 0.4591 0.5367; 0.4303 0.5467 0.4607; 0.9323 0.5439 0.4589; 0.2087 0.0407 0.4477; 0.7109 0.0506 0.4462; 0.4699 0.9593 0.3713; 0.9754 0.9643 0.3684; 0.2558 0.4471 0.3575; 0.7414 0.4851 0.3563; 0.2497 0.9370 0.2814; 0.0101 0.5208 0.2767; 0.7853 0.0746 0.2723; 0.5367 0.6566 0.2720", "Lu": "0.3498 0.5617 0.6435; 0.8572 0.5221 0.6373"}}, "notes_on_the_results": {"doubts": ["The film with the dopants in the middle is only metastable. Another, in which the bonds far from them change by 0.36 Å, lies 0.50 eV a cell lower in r²SCAN+rVV10. No barrier towards the lower film was calculated, so this one may only rest on a shoulder on the way there.", "PET-MAD hasn't shown that the film with the dopants in the middle returns to its phase with the host's own atoms put back, so its values may include a lasting rearrangement of the host.", "With the dopants in the second layer, the O vacancy has ended at or partly at the top face, so the values there include its own segregation.", "The undoped film may have such a lower form too, whether or not its own record has found one, so this doesn't show that the dopants cause it."]}, "run_times": ["a crystal's r²SCAN+rVV10 relaxation in VASP, with steps from PET-MAD, 10 runs (12 to 24 atoms): 274 to 1,537 s each on 16 vCPUs (AMD EPYC, Intel Xeon).", "a search of the faces with the learned potential PET-MAD, 4 runs (36 to 72 atoms): 185 to 308 s each on 16 vCPUs (AMD EPYC, Intel Xeon).", "a film's r²SCAN+rVV10 relaxation in VASP, with steps from PET-MAD, 16 runs (36 to 72 atoms): 556 to 2,284 s each on 16 vCPUs (AMD EPYC, Intel Xeon).", "a crystal's r²SCAN+rVV10 relaxation in VASP, with steps from PET-MAD, 2 runs (12 atoms): 330 to 446 s each on 8 vCPUs (Intel Xeon).", "a search of the dopants' sites with the learned potential PET-MAD, 12 runs (71 atoms): 188 to 669 s each on 32 vCPUs (AMD EPYC, Intel Xeon).", "a search of the dopants' sites with the learned potential PET-MAD, 14 runs (71 atoms): 22 to 118 s each on 8 vCPUs (AMD EPYC, Intel Xeon).", "a film's single points in VASP, in r²SCAN+rVV10, r²SCAN, PBEsol and the LDA, with Bader's charges by critic2, 4 runs (71 to 72 atoms): 1,791 to 2,663 s each on 16 vCPUs (AMD EPYC).", "a film's one-shot HSE06 single point in VASP, after one in r²SCAN+rVV10, 4 runs (71 to 72 atoms): 1,085 to 1,414 s each on 16 vCPUs (AMD EPYC, Intel Xeon).", "a crystal's single points in VASP, in r²SCAN+rVV10, r²SCAN, PBEsol and the LDA, with Bader's charges by critic2 (24 atoms): 558 s on 8 vCPUs (AMD EPYC).", "a crystal's one-shot HSE06 single point in VASP, after one in r²SCAN+rVV10, 2 runs (24 to 40 atoms): 138 to 975 s each on 16 vCPUs (AMD EPYC).", "a crystal's r²SCAN+rVV10 relaxation in VASP, with steps from PET-MAD (40 atoms): 1,282 s on 32 vCPUs (Intel Xeon).", "a crystal's single points in VASP, in r²SCAN+rVV10, r²SCAN, PBEsol and the LDA, with Bader's charges by critic2 (40 atoms): 1,402 s on 32 vCPUs (Intel Xeon).", "a crystal's single points in VASP, in r²SCAN+rVV10, r²SCAN, PBEsol and the LDA, with Bader's charges by critic2 (12 atoms): 179 s on 16 vCPUs (AMD EPYC).", "a crystal's one-shot HSE06 single point in VASP, after one in r²SCAN+rVV10 (12 atoms): 197 s on 8 vCPUs (AMD EPYC)."]}